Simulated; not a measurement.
{"formula": "TiTaRhPt", "space_group": "I-4m2", "property": "plasma frequency and Fermi velocity", "method": {"name": "r²SCAN", "program": "The DFT code and BoltzTraP2 26.3.1", "known_error": "In our tests on 28 metals, its plasma frequencies missed the measured ones by 13% in the median and were mostly too high, most of all in the magnets Fe and FeSn, at 1.7 and 2.6 times the measured."}, "notes": ["BoltzTraP2 interpolated the bands from 301 irreducible k-points. The sums over the Fermi surface are at 300 K, without spin–orbit coupling. The plasma frequency is Drude's, unscreened. All electrons are taken to have one mean free path λ, which isn't calculated. Correlations that make electrons heavier are left out."], "structure": {"cell": {"a": 3.856, "c": 8.342}, "sites": [["Ti", "2a", 0, 0, 0], ["Ta", "2c", 0, 0.5, 0.25], ["Rh", "2d", 0, 0.5, 0.75], ["Pt", "2b", 0, 0, 0.5]], "relaxed_in": "r²SCAN", "starting_structure": "a calculated one from the Alexandria database"}, "values": {"plasma_frequency_eV": 4.77, "rms_fermi_velocity_1e5_m_per_s": 4.71, "resistivity_times_mean_free_path_1e-16_ohm_m2": 11.0, "lowest_plasma_frequency_eV": 4.69, "highest_plasma_frequency_eV": 4.81, "resistivity_times_mean_free_path_along_best_axis_1e-16_ohm_m2": 9.35, "resistivity_times_mean_free_path_along_worst_axis_1e-16_ohm_m2": 12.1}, "ground_state": {"method": "r²SCAN", "program": "dft", "energy_above_hull_meV_per_atom": 107, "magnetic_order": "none"}, "notes_on_the_results": {"notes": ["The plasma frequency is 4.81 eV in the ab plane and 4.69 along c, with a root mean square of 4.77. On their own k-mesh, these sums have 0.61 states per eV and atom at the Fermi level.", "The resistivity times λ is 12.1 × 10⁻¹⁶ Ω m² in the ab plane and 9.35 along c, with a harmonic mean of 11.0."]}, "run_times": {"this_property": ["r²SCAN single point with band energies, 3 runs (4 atoms, 800 k-points): from 9 s (bands at 114 k-points) to 18 s (bands at 320 k-points) on 4 vCPUs, summing to 41 s.", "BoltzTraP2, band interpolation and Boltzmann transport, 2 runs (4 atoms, 5 bands): 9 s (114 irreducible k-points) and 9 s (301 irreducible k-points) on 4 vCPUs (Intel Xeon).", "Together these used 3.9 vCPU-minutes."]}}